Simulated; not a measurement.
{"fragment": "Ti(HBr)(NH2)Br3", "formula": "TiH3NBr4", "face": "TiN(100)", "about": "Part of a network of reactions for the thermal atomic layer deposition of TiN on itself. The slab was cut from the crystal at rev-vdW-DF2's lattice (a = 4.230 Å), and is 6.4 Å thick, with its lowest 50% of atoms held and N and Ti outermost. In rev-vdW-DF2 it had the lowest surface energy of 6 endings with the film's own formula, of 6 low-index faces that aren't polar, each in its smallest cell. In rev-vdW-DF2's tests of this slab with Cl, CO and an adatom, a finer k-mesh than the energies' moved an energy of adsorption by up to 0.03 eV (1.4%), a wider cell (where the site was the same) by 0.010 eV (0.5%), and more held layers by 0.12 eV (6.2%), where the percentages are of those energies' mean size. Its low work function can bring the program's warning of density in the vacuum, but 7.5 Å more vacuum moved the energies of NH₃, NH₂ and Br by under 0.001 eV (0.1% of their binding). Vibrations are taken on a rigid slab, so by the reduced mass the stretch of a bond to one of its N, other than H's, can be a quarter or more too low.", "method": "Plane-wave PAW DFT. rev-vdW-DF2 made the structures and vibrations, from starts that learned potentials proposed, and r²SCAN+rVV10, optB88-vdW and RPBE are single points on those structures. optB88-vdW is close kin to rev-vdW-DF2, so their agreement shows little, and RPBE has no dispersion, so it binds large fragments too weakly. A star marks what is adsorbed. Each fragment is alone in its cell on a clean face, where a film that grows is crowded and rough. Energies are electronic, with no zero-point energy unless they say so. The slab is Ti48N48, with its lowest 48 atoms held, in a cell of 1.07 nm² by 25 Å, with a dipole correction. Its k-mesh is 2×2 shifted for structures and 3×3 for energies, which are extrapolated from a Gaussian smearing of 0.2 eV. Each energy had a search for lower electronic states. rev-vdW-DF2's also tested for a magnet, and the other methods have spin only where it found one. Free molecules and solids were relaxed in rev-vdW-DF2 too, in cells and meshes of their own, and each method has one cutoff for them and the slab. Atoms count as bonded within 1.22 times the sum of their covalent radii plus 0.1 Å, and hollows of different stacking aren't told apart. Wavenumbers are with the slab held still, so by the reduced mass the stretch of a bond to one of its atoms is too low, by up to about half where that atom is much the lighter.", "search": "The learned potential PET-MAD relaxed 112 starts, which were made by docking it at random sites. It then tried 96 changes to the lowest. Another learned potential relaxed 144 more starts. DFT relaxed 5 of the proposed structures.", "known_errors": ["Against 9 binding energies of H, O and small molecules on Ru, Rh and Ir, derived from measurements, the mean absolute error was 0.33 eV (29% of the mean size) in rev-vdW-DF2, 0.49 (43%) in r²SCAN+rVV10, 0.33 (29%) in optB88-vdW and 0.29 (25%) in RPBE. In rev-vdW-DF2, all of them were too strong. RPBE's error is mostly that of NH₃ and two alkanes, which it binds too weakly or not at all. In rev-vdW-DF2, 7 differences between them of over 0.2 eV (0.61 on average) were 25% off, and 100% had the right sign. So rev-vdW-DF2 missed our pass mark (0.2 eV and 25%, with differences under 50% off and 85% right in sign). Trends between faces are barely tested. No measured case had a halogen, a precursor or a large ligand, or was on Mo or a compound.", "In all 26 whole reactions that were checked against tabulated enthalpies (of metal halides, carbonyls and RuO₄), all four methods put the way from the gaseous precursor to the film too far uphill, by a mean 1.6 to 1.9 eV a molecule (47% to 57% of the mean size). Their spread doesn't show this error, and how it's shared among the steps is unknown.", "A random 75 early fragments were searched again, about three times as hard and from another seed. In rev-vdW-DF2 that found a state over 0.1 eV lower (3% of a mean formation energy) in 6 of them, by at most 0.8 eV. The larger ones among them had had about 50 to 65 starts on PET-MAD, where later ones have 112."], "first_starts_that_became_something_else_on_PET-MAD": {"Ti(NH2)Br4* + H*": 49, "Ti(NH2)Br3* + HBr*": 33, "Ti(NH2)Br2* + HBr* + Br*": 11, "Ti(NH3)Br4*": 8, "others": 10}, "formation_energy_eV": {"reaction": "Ti(solid) + 4 HBr(g) + NH3(g) → Ti(HBr)(NH2)Br3* + 2 H2(g)", "rev-vdW-DF2": -8.24, "r²SCAN+rVV10": -9.1, "optB88-vdW": -8.7, "RPBE": -5.95, "range": "3.15 eV, 39% of their mean size (0.86 eV without RPBE)", "signs": "agree"}, "in_rev-vdW-DF2": {"bonded": "Ti to 1 N and 4 Ti; Br to 1 Ti (×3); N to 1 Ti", "bonds_to_the_slab_Å": {"Ti1–N(s)": [1.98], "Ti1–Ti(s)": [2.96, 3.04, 3.05, 3.06], "Br4–Ti(s)": [2.68], "Br5–Ti(s)": [2.67], "Br6–Ti(s)": [2.68], "N7–Ti(s)": [2.15]}, "own_bonds_Å": {"Br2–H3": 1.44, "Ti1–Br4": 2.56, "Ti1–Br5": 2.58, "Ti1–Br6": 2.56, "Ti1–N7": 2.07, "N7–H8": 1.02, "N7–H9": 1.02}, "bader_charge_e": -0.75, "bader_charges_e": {"Ti1": 1.67, "Br2": -0.12, "H3": 0.14, "Br4": -0.63, "Br5": -0.63, "Br6": -0.62, "N7": -1.25, "H8": 0.35, "H9": 0.35}, "work_function_eV": {"clean": 3.17, "with_it": 3.76}, "d_band_centre_of_the_bonded_atoms_when_clean_eV": 0.79, "largest_move_of_a_slab_atom_Å": 0.2, "wavenumbers_cm-1": "31 32 41 48 62 69 97 109 118 123 126 142 150 206 214 225 271 304 372 505 528 662 680 1472 2494 3354 3440", "poses_and_their_eV_above_it_on_the_structures_mesh": [["Ti to 1 N and 4 Ti; Br to 1 Ti (×3); N to 1 Ti", 0.0], ["Ti to 1 N and 4 Ti; Br to 1 Ti (×3); N to 1 Ti", 0.95]], "structure_Å": "Ti1 0.00 0.00 2.08; Br2 -0.06 -0.30 5.29; H3 1.31 0.08 5.51; Br4 2.47 0.43 2.64; Br5 -0.49 2.47 2.64; Br6 -2.44 -0.55 2.63; N7 0.41 -2.02 2.17; H8 -0.32 -2.60 2.60; H9 1.30 -2.27 2.60; Ti(s) -0.43 2.19 -0.02; Ti(s) 2.14 0.47 -0.03; Ti(s) -2.15 -0.39 -0.03; Ti(s) 0.42 -2.09 0.02; N(s) -0.01 0.05 0.11"}, "doubts": ["Some of these results are doubtful; see the notes after them."], "notes_on_the_results": {"doubts": ["It is 0.95 eV higher in rev-vdW-DF2 in the lowest pose found with no bond past the usual limit.", "In DFT 1 of its 5 starts didn't stay whole, and the lowest of those became Ti(NH2)Br2* + HBr* + Br*, so this minimum may be a high and short-lived one, whose energy is no guide to how strongly the face binds it."]}, "run_times": ["a search for a fragment's poses with the learned potential PET-MAD (105 atoms): 1,126 s on 16 vCPUs (Intel Xeon).", "relaxations with a learned potential, and not DFT (105 atoms): 30 s on one shared H100.", "rev-vdW-DF2 relaxation of a slab, 6 runs (96 to 105 atoms): 72 to 730 s each on 16 vCPUs (AMD EPYC, Intel Xeon).", "rev-vdW-DF2 single point on a slab, with a search for lower electronic states, 3 runs (96 to 105 atoms): 53 to 430 s each on 16 vCPUs (AMD EPYC, Intel Xeon).", "r²SCAN+rVV10 single point on a slab, with a search for lower electronic states, 2 runs (96 to 105 atoms): 141 to 144 s each on 16 vCPUs (AMD EPYC).", "optB88-vdW single point on a slab, with a search for lower electronic states, 2 runs (96 to 105 atoms): 53 to 62 s each on 16 vCPUs (AMD EPYC).", "RPBE single point on a slab, with a search for lower electronic states, 2 runs (96 to 105 atoms): 125 to 153 s each on 16 vCPUs (Intel Xeon).", "rev-vdW-DF2 force constants of an adsorbate by finite differences in the DFT code, 2 runs (105 atoms): 355 to 448 s each on 16 vCPUs (AMD EPYC)."]}